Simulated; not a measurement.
{"formula": "Sr5Au5Zn2", "space_group": "C2/m", "property": "orbital make-up of the electronic states", "method": {"name": "r²SCAN, with Löwdin's projections of the states", "program": "our DFT code", "known_error": "In our tests on 61 crystals, our DFT code and VASP agreed within 0.05 eV on a centre and 1 point on a share nine times in ten, but another choice of orbitals often changes a share by 10 to 60% of itself, and typically moves a centre by 0.1 eV, or by 0.3 for an early metal's d and 0.7 for a metal's p."}, "notes": ["Our DFT code projects the states on free atoms' orbitals, made orthogonal by Löwdin's method, and our own script averages over energy, so counts and shares are approximate.", "A shell's centre is the mean energy of the middle 80% of its filled states, over all its element's atoms, and its marks are the means around their 10% and 90% points. Its count includes its share of the bonds, so a formally empty shell has one too.", "In our tests against measurement (in arXiv:1505.05245 and arXiv:2007.11150), r²SCAN put the d states of Zn and Cd 1.6 to 3.2 eV too high.", "Energies are from the Fermi level, and states are counted down to −12 eV, or −17 for Zn 3d. A shell may have gaps between its marks, so its centre is a mean and needn't be a level. Weight in a distant band can pull a mark far out, and the centre too.", "Densities of states are of both spins, and are converged to about 5%, except beside narrow peaks and in dips. Those at the Fermi level are averaged over about 0.1 eV, so beside a steep edge they take in its tail.", "The empty d shell of Sr is projected on for the shares, and not for the counts.", "The d shell of Sr is wide enough to take in part of the neighbours' states, so its weight at the Fermi level can be too high.", "These states are calculated without spin–orbit coupling, which would split Au 5d."], "caution": "Some of these results are doubtful; see the notes after them.", "values": {"filled_shells": {"Au 5d": {"electrons_per_atom": 9.9, "centre_eV": -4.7, "lower_mark_eV": -5.4, "upper_mark_eV": -4.0}, "Zn 3d": {"electrons_per_atom": 10.0, "centre_eV": -7.75, "lower_mark_eV": -7.9, "upper_mark_eV": -7.4}}, "states_at_the_fermi_level_per_eV_per_atom": 0.49, "mean_states_per_eV_per_atom_in_ranges_from_the_fermi_level": {"−1.5 to 0 eV": 0.33, "−0.3 to 0 eV": 0.44, "0 to 0.3 eV": 0.6, "0 to 1.5 eV": 0.68}, "shares_at_the_fermi_level_percent": {"Sr 4d": 50, "Au 5d": 3, "the rest": 46}, "states_at_the_fermi_level_per_eV_per_atom_of_its_element": {"Sr 4d": 0.59, "Au 5d": 0.041, "Zn 3d": 0.005}}, "structure": {"cell": {"a": 16.13, "b": 4.368, "c": 12.268, "beta": 130.63}, "sites": [["Sr", "2a", 0, 0, 0], ["Sr", "4i", 0.1026, 0, 0.4185], ["Sr", "4i", 0.1991, 0, 0.8252], ["Au", "2d", 0, 0.5, 0.5], ["Au", "4i", 0.2585, 0, 0.328], ["Au", "4i", 0.4427, 0, 0.1487], ["Zn", "4i", 0.3527, 0, 0.7373]], "relaxed_in": "r²SCAN", "starting_structure": "a calculated one from the Alexandria database"}, "ground_state": {"method": "r²SCAN", "program": "our DFT code", "energy_above_hull_meV_per_atom": 54, "magnetic_order": "none"}, "notes_on_the_results": {"notes": ["Within 1.5 eV of the Fermi level the density of states, per eV and atom and averaged over about 0.1 eV, is highest (0.74) at +0.55 eV. Within 1.5 eV of the Fermi level it is lowest (0.16) at −1.25 eV.", "The rest of the states lies in shells that aren't named, such as most elements' outer s, or in no orbital, as between the atoms. At the Fermi level it is so large that the named shells are a poor description. Most metals' empty p shells aren't projected on, so their neighbours' counts and shares take in part of that weight."]}, "run_times": {"this_property": ["Our DFT code, r²SCAN single point with density of states, 2 runs (12 atoms, 9×9×9 k-mesh, 16×16×16 k-mesh for the density of states): 13 to 22 min each on 16 vCPUs (Intel Xeon).", "Of these, the runs added for the analysis of the shells (methods run: r²SCAN) used 3.4 vCPU-hours.", "Of these, the runs added for the analysis of the Fermi level (methods run: r²SCAN) used 5.8 vCPU-hours.", "A calculation may also rest on runs that weren't added for it."]}}